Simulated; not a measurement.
{"formula": "CsAgIn2Br8", "space_group": "P-3", "property": "effective masses", "method": {"name": "r²SCAN+rVV10 without spin–orbit coupling or phonons, as the bare bands' conductivity masses, averaged over each edge's carriers at 300 K", "program": "The DFT code and BoltzTraP2 26.3.1", "known_error": "We have no test on bands as narrow as its holes', whose masses depend strongly on the functional, and whose real carriers often hop as small polarons, while in our tests the electrons' masses of 12 semiconductors were 8% off HSE06's."}, "notes": ["A carrier's mass is the harmonic mean over directions.", "The distance to the next band is the least at one k-point, among the states within 0.1 eV of the edge.", "Spin–orbit coupling on its heavy atoms can change the masses markedly.", "The remaining notes are on the crystal's structure and ground state.", "r²SCAN+rVV10 puts Cu's and Ag's filled d levels too high, so such a compound's gap is typically 1 to 2 eV too narrow, and can close."], "caution": "Some of these results are doubtful; see the notes after them.", "values": {"electron_mass_mₑ": 0.38, "electron_masses_by_direction_mₑ": {"in the ab plane": 0.37, "along c": 0.41}, "electron_density_of_states_mass_mₑ": 0.37, "effective_density_of_conduction_states_at_300_K_per_cm3": 5.6e+18, "conduction_bottom_at": "Γ", "distance_to_the_next_conduction_band_eV": 0.74, "hole_mass_mₑ": 5.8, "hole_masses_by_direction_mₑ": {"in the ab plane": 5.7, "along c": 6.0}, "hole_density_of_states_mass_mₑ": 11, "effective_density_of_valence_states_at_300_K_per_cm3": 9.4e+20, "valence_top_at": "M", "distance_to_the_next_valence_band_eV": 0.0}, "structure": {"cell": {"a": 6.893, "c": 9.795}, "sites": [["Cs", "1a", 0, 0, 0], ["Ag", "1b", 0, 0, 0.5], ["In", "2d", "1/3", "2/3", 0.2556], ["Br", "2d", "1/3", "2/3", -0.002], ["Br", "6g", 0.0223, 0.3418, 0.6714]], "relaxed_in": "r²SCAN+rVV10", "starting_structure": "a calculated one from the Alexandria database"}, "ground_state": {"method": "r²SCAN+rVV10", "program": "dft", "energy_above_hull_meV_per_atom": 30, "magnetic_order": "none"}, "notes_on_the_results": {"notes": ["With spin–orbit coupling the valence top is at Γ, so the holes' masses may differ from these."]}, "run_times": {"this_property": ["r²SCAN+rVV10 single point with band energies, 5 runs (12 atoms, 24 k-points): from 5 s (bands at 30 k-points) to 31 s (bands at 320 k-points) on 16 vCPUs, summing to 1.8 min.", "r²SCAN+rVV10 single point with band energies (12 atoms, 24 k-points, bands at 3 k-points): 15 s on 4 vCPUs (Intel Xeon).", "BoltzTraP2, band interpolation and Boltzmann transport (12 atoms, 3 bands, 463 irreducible k-points): 18 s on 4 vCPUs (AMD EPYC).", "Together these used 30 vCPU-minutes."]}}